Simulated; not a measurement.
{"formula": "IrAsSe", "space_group": "Pca2_1", "property": "elastic stiffness", "method": {"name": "r²SCAN, from the stresses under strains of about 1% with the atoms relaxed, at 0 K", "program": "dft", "known_error": "In our tests of r²SCAN on semiconductors and insulators without moments, the bulk modulus was typically 6% from the measured one (167 crystals), and the shear modulus 4%, mostly too high (57)."}, "notes": ["The constants are the independent ones, in Voigt's notation, with x along a and y in the plane of a and b.", "The first three moduli are a polycrystal's, as Hill's means of Reuss's and Voigt's bounds, and they give the sound speeds and the Debye temperature. The hydrostatic bulk modulus is a single crystal's, in the limit of zero pressure. The minimum conductivity is Cahill's estimate of what vibrations alone would carry in the same solid fully disordered, at high temperature, and isn't the crystal's.", "An elastically stable crystal can still have unstable vibrations.", "The values leave out spin–orbit coupling.", "The remaining notes are on the crystal's structure and ground state.", "The gap in r²SCAN is typically 20 to 30% too narrow, by our tests."], "structure": {"cell": {"a": 5.971, "b": 5.987, "c": 5.964}, "sites": [["Ir", "4a", 0.006, 0.2434, 0], ["As", "4a", 0.12, 0.1269, 0.3774], ["Se", "4a", 0.1161, 0.6353, 0.113]], "relaxed_in": "r²SCAN", "starting_structure": "a calculated one from the Open Quantum Materials Database"}, "values": {"bulk_modulus_GPa": 166, "shear_modulus_GPa": 110, "young_modulus_GPa": 270, "poisson_ratio": 0.23, "elastically_stable": true, "elastic_constants_GPa": {"C11": 359, "C12": 70.4, "C13": 71.6, "C22": 352, "C23": 69.9, "C33": 362, "C44": 91.7, "C55": 91.4, "C66": 92.1}, "density_g_per_cm3": 10.8, "hydrostatic_bulk_modulus_GPa": 166, "bulk_modulus_bounds_GPa": [166, 166], "shear_modulus_bounds_GPa": [107, 112], "universal_anisotropy_index": 0.24, "bulk_over_shear_modulus": 1.51, "young_moduli_along_x_y_z_GPa": [335, 329, 339], "linear_compressibilities_along_x_y_z_per_TPa": [1.99, 2.05, 1.97], "longitudinal_sound_speed_km_per_s": 5.39, "transverse_sound_speed_km_per_s": 3.19, "mean_sound_speed_km_per_s": 3.53, "debye_temperature_K": 403, "minimum_lattice_thermal_conductivity_W_per_m_K": 0.96}, "measured": ["Measured on IrAsSe (pyrite-type derivative): density 10.97 g/cm³ (298 K, X-ray density).", "Measured on IrAsSe (pyrite type, Pa-3): density 10.97 g/cm³ (298 K, X-ray density)."], "ground_state": {"method": "r²SCAN", "program": "dft", "energy_above_hull_meV_per_atom": 0, "magnetic_order": "none"}, "run_times": {"this_property": ["r²SCAN relaxation in a fixed cell for the elastic constants, 6 runs (12 atoms, 96 k-points, 4 steps): 16 to 20 s each on 16 vCPUs (AMD EPYC), summing to 1.8 min."]}}